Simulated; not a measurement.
{"formula": "(H3O)BePO4", "space_group": "Pna2_1", "property": "band gap", "method": {"name": "HSE06, without phonons or spin–orbit coupling, but for the values that name the coupling", "program": "dft"}, "structure": {"cell": {"a": 8.228, "b": 8.583, "c": 4.915}, "sites": [["Be", "4a", 0.1719, 0.108, 0], ["H", "4a", 0.0479, 0.307, 0.3387], ["H", "4a", 0.0902, 0.6388, 0.0808], ["H", "4a", 0.1159, 0.3922, 0.6167], ["P", "4a", 0.1983, 0.9335, 0.5091], ["O", "4a", 0.0186, 0.9089, 0.5183], ["O", "4a", 0.0226, 0.3213, 0.5331], ["O", "4a", 0.208, 0.2863, 0.0892], ["O", "4a", 0.2431, 0.4835, 0.7201], ["O", "4a", 0.2477, 0.5657, 0.2049]], "relaxed_in": "r²SCAN", "starting_structure": "a calculated one from the Open Quantum Materials Database"}, "values": {"band_gap_eV": 7.51, "gap_type": "direct", "valence_top_at": "Γ", "conduction_bottom_at": "Γ", "least_direct_gap_eV": 7.51, "band_gap_with_spin_orbit_eV": 7.51}, "ground_state": {"method": "r²SCAN", "program": "dft", "energy_above_hull_meV_per_atom": 12, "band_gap_eV": 6.27, "magnetic_order": "none"}, "notes_on_the_results": {"notes": ["Spin–orbit coupling doesn't change the gap in r²SCAN on this structure, and so is taken not to change HSE06's."], "on_the_method": {"known_error": "In our tests on 19 crystals other than halides to which it gave over 6 eV, HSE06 missed the measured gap, mostly an edge of absorption, by 0.65 eV on average, and was usually too narrow."}}, "run_times": {"this_property": ["HSE06 single point (40 atoms, 16 k-points): 25 s on 16 vCPUs (Intel Xeon).", "r²SCAN+SOC single point with band energies (40 atoms, 24 k-points, with a search for the band edges over many further k-points): 54 s on 16 vCPUs (AMD EPYC).", "Together these used 21 vCPU-minutes.", "Of these, the runs added for a study of the band edges with spin–orbit coupling (methods run: r²SCAN+SOC) used 14 vCPU-minutes.", "A calculation may also rest on runs that weren't added for it."]}}